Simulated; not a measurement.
{"formula": "KMgI2Cl", "space_group": "P2_1/m", "property": "relaxed structure and formation energy", "method": {"name": "r²SCAN+rVV10", "program": "our DFT code"}, "notes": ["A learned potential took the relaxation's first steps, and DFT finished it. No distortion of lower symmetry was looked for, except any that an order of spins or orbitals brings, so the crystal may be unstable against one.", "The values with spin–orbit coupling rest on a further run, with no atom moved. All the others leave it out. In our tests on six compounds, our DFT code and VASP differed by 0.01 eV per atom on average in the coupling's effect on the formation energy.", "The hull is built from a list of measured and predicted phases of these elements, in the same method. Most of those were relaxed by a learned potential and then loosely by DFT, which in a few left the potential's cell as it was.", "A label such as I1 counts that element's sites, in the structure's order.", "The formation energy is relative to bcc K, hcp Mg, solid I₂ and Cl₂ molecules.", "Our list of phases has no other structure of this formula, so none was compared.", "The gap of a halide in r²SCAN+rVV10 is typically 25 to 35% too narrow, by our tests.", "With spin–orbit coupling a gap in r²SCAN+rVV10 is usually too narrow, so it needn't be nearer the real one than the gap without."], "caution": "Some of these results are doubtful; see the notes after them.", "structure": {"cell": {"a": 8.666, "b": 4.357, "c": 9.172, "beta": 103.06}, "sites": [["K", "2e", 0.179, 0.25, 0.3567], ["Mg", "2e", 0.3368, 0.25, 0.8241], ["I", "2e", 0.5977, 0.25, 0.3656], ["I", "2e", 0.6904, 0.25, -0.0427], ["Cl", "2e", 0.0657, 0.25, 0.7015]], "relaxed_in": "r²SCAN+rVV10", "before_relaxation": {"source": "a calculated one from the Alexandria database", "space_group": "P2_1/m", "cell": {"a": 8.616, "b": 4.422, "c": 10.658, "beta": 109.5}, "sites": [["K", "2e", 0.1791, 0.25, 0.4129], ["Mg", "2e", 0.3604, 0.25, 0.8289], ["I", "2e", 0.548, 0.25, 0.3311], ["I", "2e", 0.7039, 0.25, 0.0061], ["Cl", "2e", 0.0807, 0.25, 0.6776]]}}, "values": {"formation_energy_eV_per_atom": -1.651, "energy_above_hull_meV_per_atom": 62, "cohesive_energy_eV_per_atom": 3.04, "band_gap_eV": 4.3, "gap_is_direct": false, "least_direct_gap_eV": 4.35, "density_g_per_cm3": 3.47, "volume_Å3_per_atom": 33.74, "magnetic_order": "none", "formation_energy_with_spin_orbit_eV_per_atom": -1.64, "band_gap_with_spin_orbit_eV": 4.15, "least_direct_gap_with_spin_orbit_eV": 4.15, "dimensions_of_bonding": 3, "is_polar": false, "nearest_neighbours_Å": {"Mg–Cl": 2.36, "Mg–I": 2.92, "K–Cl": 3.0}, "neighbours": {"K": "3 Cl (2 at 3.00 and 1 at 3.52 Å, the nearest two 93° apart) and 5 I (2 at 3.57, 1 at 3.61 and 2 at 3.97 Å)", "Mg": "1 Cl at 2.36 Å and 5 I (2 at 2.92, 2 at 3.01 and 1 at 3.03 Å) [MgClI₅ octahedron, angles 85 to 96°]", "I1": "2 Mg at 2.92 Å (96° apart) and 3 K (2 at 3.57 and 1 at 3.61 Å)", "I2": "3 Mg (2 at 3.01 and 1 at 3.03 Å) and 2 K at 3.97 Å", "Cl": "1 Mg at 2.36 Å and 3 K (2 at 3.00 and 1 at 3.52 Å)"}, "lowest_mixture_of_other_formulas": [{"formula": "KMgI3", "space_group": "Pnma", "share_of_atoms": 0.5, "formation_energy_eV_per_atom": -1.411, "structure_is_from": "Alexandria"}, {"formula": "MgCl2", "space_group": "R-3m", "share_of_atoms": 0.3, "formation_energy_eV_per_atom": -2.229, "structure_is_from": "the Materials Project"}, {"formula": "KI", "space_group": "Fm-3m", "share_of_atoms": 0.2, "formation_energy_eV_per_atom": -1.693, "structure_is_from": "the Materials Project"}], "energy_above_that_mixture_meV_per_atom": 62}, "notes_on_the_results": {"notes": ["The crystal's relaxation moved far from the starting structure.", "Through its 5 I and 1 Cl, Mg shares edges with 4 Mg. That count leaves out K.", "No moments survive from a start with parallel spins.", "The band gap is indirect, from a point near k = (0.47, 0.17, −0.53) to Γ. The least direct gap lies at Γ. Here k is in the reciprocal axes of the conventional cell."], "on_the_method": {"known_error": "On compounds with a large volume per atom in our tests, it missed measured formation enthalpies by 0.06 eV per atom and volumes by 1.7% on average. Its competing phases and elements may have used any of our builds. Put on one zero, their energies agreed within 0.13 meV per atom in nine of ten, but about one magnetic run in fifty ended in another state."}}, "run_times": {"relaxation_and_ground_state": ["The learned potential PET-MAD, first guess at the structure, which DFT may not use (10 atoms): 14 s on 4 vCPUs (Intel Xeon).", "Our DFT code, r²SCAN+rVV10 single point, 2 runs (10 atoms): 13 s (24 k-points) and 23 s (30 k-points, spin-polarised) on 4 vCPUs (Intel Xeon).", "Our DFT code, r²SCAN+rVV10 single point (10 atoms, 120 k-points): 4 s on 16 vCPUs (AMD EPYC).", "Our DFT code, r²SCAN+rVV10 relaxation, 2 runs (10 atoms): 6 s (32 k-points, 2 steps) and 7 s (30 k-points, 11 steps) on 16 vCPUs.", "Our DFT code, r²SCAN+rVV10 single point with band energies, 2 runs (10 atoms, 32 k-points): 5 s (bands at 85 k-points) and 15 s (bands at 39 k-points) on 16 vCPUs.", "Our DFT code, r²SCAN+rVV10+SOC single point with band energies, 2 runs (10 atoms, 24 k-points): 5 s (with a search for the band edges over many further k-points) and 6 s (bands at 14 k-points) on 16 vCPUs (AMD EPYC).", "Together these used 16 vCPU-minutes."]}}